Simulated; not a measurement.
{"material": "amorphous Zn₀.₈Mg₀.₂O₁ on GaN", "family": "amorphous insulators on GaN and silicon carbide", "design": {"channel": "GaN", "host": "Zn", "guest": "Mg", "share": 0.2, "nitrogen": 0}, "what": "one periodic stack of amorphous Zn₀.₈Mg₀.₂O₁ and GaN(0001), with two interfaces", "formula": "Ga120Mg15Zn60H18N120O84", "method": "Quenched from the melt with the learned potential PET-MAD, and partly relaxed in r²SCAN with the channel's inner planes held. The barriers use this stack's line-up, HSE06 edges for the channel, and dielectric-dependent PBE0 edges for the vibrating glass. The channel is two mirrored halves, whose backs are capped with hydrogen and face each other across a gap.", "check_against_measurements": {"summary": "Barriers for holes were compared with 18 photoemission values from three groups, mostly of simple oxides on GaN. A change of insulator within one group's values was 0.63 eV off, against 1.03 eV for predicting no change, but among the metal oxides alone it was hardly better than predicting no change. Barriers for electrons failed the same check (1.6 eV off, no better than no change), and oxynitrides, the interface's own dipole and the other properties are unchecked.", "properties": {"barrier for holes": {"bar": "missed, with an error in a change of 0.63 eV, where 0.5 was allowed and predicting no change gives 1.03", "least_change_taken_as_resolved": "0.65 eV"}}, "failed": {"barrier for electrons": "an error in a change of 1.63 eV, against a bar of 0.50 and 1.60 for predicting no change"}}, "known_limit": "Against 12 measured cases on GaN and SiC, ten of this method's conduction edges were within about 0.8 eV, as often high as low. MgO's was about 3 eV too low, and that of an oxide of Al and Ti 1.5 eV too high. So a change in the barrier for electrons between insulators was no better than predicting none.", "caveats": ["By our own rule, a cell is partly crystallised if its cations' strongest Bragg peak is over half a perfect crystal's. Glassy ones have 0.15 to 0.4 of it, and some lie between.", "The hybrid's gaps of these glasses can miss those of real films by about 2 eV either way. Silica's is 9.9 eV against a measured 8.9 (Afanas'ev and Stesmans, 2000), and MgO's barriers on GaN are 2.3 eV for holes and 0.1 for electrons, against a measured 1.2 and 2.8 (Supardan and colleagues, 2019)."], "against_photoemission": "This very pair wasn't compared. In the check's ZnO on GaN, the barrier for holes is 0.71 eV below one group's measured value. This design may miss by another amount.", "quench_ps": 13.8, "partly_crystallised": false, "strongest_bragg_peak_of_the_cations": 0.244, "barriers_ev": {"electrons": 0.251, "holes": -0.104}, "r2scan_gap_at_one_k_point_ev": 1.174, "largest_force_left_ev_angstrom": 0.068, "structure_from_learned_potential": {"lattice_angstrom": [[9.567, 5.524, 0.0], [-9.567, 5.524, 0.0], [0.0, 0.0, 50.712]], "sites_fractional": [["Ga", 0.9989, 0.4978, 0.5547], ["Ga", 0.1643, 0.8321, 0.5527], ["Ga", 0.999, 0.9989, 0.5515], ["Ga", 0.1652, 0.3328, 0.5532], ["Ga", 0.3293, 0.6627, 0.552], ["Ga", 0.3299, 0.1647, 0.5534], ["Ga", 0.4975, 0.4967, 0.5537], ["Ga", 0.6645, 0.8329, 0.5507], ["Ga", 0.498, 0.9944, 0.5518], ["Ga", 0.6644, 0.3329, 0.5533], ["Ga", 0.831, 0.6658, 0.5531], ["Ga", 0.8315, 0.1669, 0.5549], ["N", 0.1623, 0.664, 0.5407], ["N", 0.3319, 0.9988, 0.5407], ["N", 0.1658, 0.1665, 0.5402], ["N", 0.3325, 0.4976, 0.5403], ["N", 0.4956, 0.8288, 0.5393], ["N", 0.4975, 0.3306, 0.5409], ["N", 0.6643, 0.6636, 0.5405], ["N", 0.8327, 0.0029, 0.5404], ["N", 0.6655, 0.1654, 0.5413], ["N", 0.8329, 0.499, 0.5413], ["N", 0.9975, 0.8308, 0.5402], ["N", 0.9967, 0.3316, 0.5415], ["Ga", 0.1657, 0.666, 0.5021], ["Ga", 0.3331, 0.0001, 0.502], ["Ga", 0.1671, 0.1671, 0.5019], ["Ga", 0.3335, 0.4995, 0.502], ["Ga", 0.4991, 0.8326, 0.5013], ["Ga", 0.4997, 0.333, 0.5022], ["Ga", 0.6663, 0.6656, 0.5019], ["Ga", 0.8336, 0.0013, 0.5019], ["Ga", 0.6672, 0.1668, 0.5023], ["Ga", 0.8338, 0.4999, 0.5024], ["Ga", 0.9996, 0.8327, 0.5018], ["Ga", 0.9994, 0.3331, 0.5025], ["N", 0.0, 0.5, 0.4894], ["N", 0.1667, 0.8333, 0.4894], ["N", 0.0, 0.0, 0.4894], ["N", 0.1667, 0.3333, 0.4894], ["N", 0.3333, 0.6667, 0.4894], ["N", 0.3333, 0.1667, 0.4894], ["N", 0.5, 0.5, 0.4894], ["N", 0.6667, 0.8333, 0.4894], ["N", 0.5, 0.0, 0.4894], ["N", 0.6667, 0.3333, 0.4894], ["N", 0.8333, 0.6667, 0.4894], ["N", 0.8333, 0.1667, 0.4894], ["Ga", 0.0, 0.5, 0.4508], ["Ga", 0.1667, 0.8333, 0.4508], ["Ga", 0.0, 0.0, 0.4508], ["Ga", 0.1667, 0.3333, 0.4508], ["Ga", 0.3333, 0.6667, 0.4508], ["Ga", 0.3333, 0.1667, 0.4508], ["Ga", 0.5, 0.5, 0.4508], ["Ga", 0.6667, 0.8333, 0.4508], ["Ga", 0.5, 0.0, 0.4508], ["Ga", 0.6667, 0.3333, 0.4508], ["Ga", 0.8333, 0.6667, 0.4508], ["Ga", 0.8333, 0.1667, 0.4508], ["N", 0.1667, 0.6667, 0.4382], ["N", 0.3333, 1.0, 0.4382], ["N", 0.1667, 0.1667, 0.4382], ["N", 0.3333, 0.5, 0.4382], ["N", 0.5, 0.8333, 0.4382], ["N", 0.5, 0.3333, 0.4382], ["N", 0.6667, 0.6667, 0.4382], ["N", 0.8333, 1.0, 0.4382], ["N", 0.6667, 0.1667, 0.4382], ["N", 0.8333, 0.5, 0.4382], ["N", 0.0, 0.8333, 0.4382], ["N", 1.0, 0.3333, 0.4382], ["Ga", 0.1667, 0.6667, 0.3996], ["Ga", 0.3333, 1.0, 0.3996], ["Ga", 0.1667, 0.1667, 0.3996], ["Ga", 0.3333, 0.5, 0.3996], ["Ga", 0.5, 0.8333, 0.3996], ["Ga", 0.5, 0.3333, 0.3996], ["Ga", 0.6667, 0.6667, 0.3996], ["Ga", 0.8333, 1.0, 0.3996], ["Ga", 0.6667, 0.1667, 0.3996], ["Ga", 0.8333, 0.5, 0.3996], ["Ga", 0.0, 0.8333, 0.3996], ["Ga", 1.0, 0.3333, 0.3996], ["N", 0.0, 0.5, 0.387], ["N", 0.1667, 0.8333, 0.387], ["N", 0.0, 0.0, 0.387], ["N", 0.1667, 0.3333, 0.387], ["N", 0.3333, 0.6667, 0.387], ["N", 0.3333, 0.1667, 0.387], ["N", 0.5, 0.5, 0.387], ["N", 0.6667, 0.8333, 0.387], ["N", 0.5, 0.0, 0.387], ["N", 0.6667, 0.3333, 0.387], ["N", 0.8333, 0.6667, 0.387], ["N", 0.8333, 0.1667, 0.387], ["Ga", 0.0, 0.5, 0.3484], ["Ga", 0.1667, 0.8333, 0.3484], ["Ga", 0.0, 0.0, 0.3484], ["Ga", 0.1667, 0.3333, 0.3484], ["Ga", 0.3333, 0.6667, 0.3484], ["Ga", 0.3333, 0.1667, 0.3484], ["Ga", 0.5, 0.5, 0.3484], ["Ga", 0.6667, 0.8333, 0.3484], ["Ga", 0.5, 0.0, 0.3484], ["Ga", 0.6667, 0.3333, 0.3484], ["Ga", 0.8333, 0.6667, 0.3484], ["Ga", 0.8333, 0.1667, 0.3484], ["N", 0.1667, 0.6667, 0.3358], ["N", 0.3333, 1.0, 0.3358], ["N", 0.1667, 0.1667, 0.3358], ["N", 0.3333, 0.5, 0.3358], ["N", 0.5, 0.8333, 0.3358], ["N", 0.5, 0.3333, 0.3358], ["N", 0.6667, 0.6667, 0.3358], ["N", 0.8333, 1.0, 0.3358], ["N", 0.6667, 0.1667, 0.3358], ["N", 0.8333, 0.5, 0.3358], ["N", 0.0, 0.8333, 0.3358], ["N", 1.0, 0.3333, 0.3358], ["H", 0.3333, 1.0, 0.3157], ["H", 0.1667, 0.1667, 0.3157], ["H", 0.3333, 0.5, 0.3157], ["H", 0.5, 0.8333, 0.3157], ["H", 0.6667, 0.6667, 0.3157], ["H", 0.6667, 0.1667, 0.3157], ["H", 0.8333, 0.5, 0.3157], ["H", 0.0, 0.8333, 0.3157], ["H", 1.0, 0.3333, 0.3157], ["Ga", 0.0028, 0.5048, 0.0013], ["Ga", 0.1653, 0.8339, 1.0], ["Ga", 0.0006, 0.0001, 0.9998], ["Ga", 0.1705, 0.3442, 0.9996], ["Ga", 0.3383, 0.6765, 0.9995], ["Ga", 0.3406, 0.1748, 0.0007], ["Ga", 0.5016, 0.5051, 0.0001], ["Ga", 0.6698, 0.8349, 0.0009], ["Ga", 0.5079, 0.0038, 0.0002], ["Ga", 0.672, 0.3348, 0.0003], ["Ga", 0.8323, 0.6663, 0.0003], ["Ga", 0.8402, 0.1675, 0.0003], ["N", 0.1703, 0.6721, 0.0129], ["N", 0.336, 0.0037, 0.0115], ["N", 0.1705, 0.1731, 0.0111], ["N", 0.3353, 0.5069, 0.0123], ["N", 0.5042, 0.838, 0.0131], ["N", 0.5049, 0.338, 0.0126], ["N", 0.6675, 0.6676, 0.0133], ["N", 0.8375, 0.0012, 0.0132], ["N", 0.6728, 0.1689, 0.0128], ["N", 0.8349, 0.5017, 0.0133], ["N", 0.0009, 0.8349, 0.0125], ["N", 0.0037, 0.3371, 0.0128], ["Ga", 0.1675, 0.6675, 0.0513], ["Ga", 0.3337, 0.0002, 0.0509], ["Ga", 0.1669, 0.1676, 0.0508], ["Ga", 0.3336, 0.5011, 0.051], ["Ga", 0.5005, 0.8337, 0.0514], ["Ga", 0.5011, 0.3343, 0.0513], ["Ga", 0.6669, 0.6667, 0.0514], ["Ga", 0.8338, 0.0001, 0.0514], ["Ga", 0.6676, 0.167, 0.0512], ["Ga", 0.8334, 0.5002, 0.0515], ["Ga", 1.0, 0.8333, 0.0511], ["Ga", 0.0005, 0.3336, 0.0513], ["N", 0.0, 0.5, 0.0638], ["N", 0.1667, 0.8333, 0.0638], ["N", 0.0, 0.0, 0.0638], ["N", 0.1667, 0.3333, 0.0638], ["N", 0.3333, 0.6667, 0.0638], ["N", 0.3333, 0.1667, 0.0638], ["N", 0.5, 0.5, 0.0638], ["N", 0.6667, 0.8333, 0.0638], ["N", 0.5, 0.0, 0.0638], ["N", 0.6667, 0.3333, 0.0638], ["N", 0.8333, 0.6667, 0.0638], ["N", 0.8333, 0.1667, 0.0638], ["Ga", 0.0, 0.5, 0.1024], ["Ga", 0.1667, 0.8333, 0.1024], ["Ga", 0.0, 0.0, 0.1024], ["Ga", 0.1667, 0.3333, 0.1024], ["Ga", 0.3333, 0.6667, 0.1024], ["Ga", 0.3333, 0.1667, 0.1024], ["Ga", 0.5, 0.5, 0.1024], ["Ga", 0.6667, 0.8333, 0.1024], ["Ga", 0.5, 0.0, 0.1024], ["Ga", 0.6667, 0.3333, 0.1024], ["Ga", 0.8333, 0.6667, 0.1024], ["Ga", 0.8333, 0.1667, 0.1024], ["N", 0.1667, 0.6667, 0.1151], ["N", 0.3333, 1.0, 0.1151], ["N", 0.1667, 0.1667, 0.1151], ["N", 0.3333, 0.5, 0.1151], ["N", 0.5, 0.8333, 0.1151], ["N", 0.5, 0.3333, 0.1151], ["N", 0.6667, 0.6667, 0.1151], ["N", 0.8333, 1.0, 0.1151], ["N", 0.6667, 0.1667, 0.1151], ["N", 0.8333, 0.5, 0.1151], ["N", 0.0, 0.8333, 0.1151], ["N", 1.0, 0.3333, 0.1151], ["Ga", 0.1667, 0.6667, 0.1536], ["Ga", 0.3333, 1.0, 0.1536], ["Ga", 0.1667, 0.1667, 0.1536], ["Ga", 0.3333, 0.5, 0.1536], ["Ga", 0.5, 0.8333, 0.1536], ["Ga", 0.5, 0.3333, 0.1536], ["Ga", 0.6667, 0.6667, 0.1536], ["Ga", 0.8333, 1.0, 0.1536], ["Ga", 0.6667, 0.1667, 0.1536], ["Ga", 0.8333, 0.5, 0.1536], ["Ga", 0.0, 0.8333, 0.1536], ["Ga", 1.0, 0.3333, 0.1536], ["N", 0.0, 0.5, 0.1663], ["N", 0.1667, 0.8333, 0.1663], ["N", 0.0, 0.0, 0.1663], ["N", 0.1667, 0.3333, 0.1663], ["N", 0.3333, 0.6667, 0.1663], ["N", 0.3333, 0.1667, 0.1663], ["N", 0.5, 0.5, 0.1663], ["N", 0.6667, 0.8333, 0.1663], ["N", 0.5, 0.0, 0.1663], ["N", 0.6667, 0.3333, 0.1663], ["N", 0.8333, 0.6667, 0.1663], ["N", 0.8333, 0.1667, 0.1663], ["Ga", 0.0, 0.5, 0.2049], ["Ga", 0.1667, 0.8333, 0.2049], ["Ga", 0.0, 0.0, 0.2049], ["Ga", 0.1667, 0.3333, 0.2049], ["Ga", 0.3333, 0.6667, 0.2049], ["Ga", 0.3333, 0.1667, 0.2049], ["Ga", 0.5, 0.5, 0.2049], ["Ga", 0.6667, 0.8333, 0.2049], ["Ga", 0.5, 0.0, 0.2049], ["Ga", 0.6667, 0.3333, 0.2049], ["Ga", 0.8333, 0.6667, 0.2049], ["Ga", 0.8333, 0.1667, 0.2049], ["N", 0.1667, 0.6667, 0.2175], ["N", 0.3333, 1.0, 0.2175], ["N", 0.1667, 0.1667, 0.2175], ["N", 0.3333, 0.5, 0.2175], ["N", 0.5, 0.8333, 0.2175], ["N", 0.5, 0.3333, 0.2175], ["N", 0.6667, 0.6667, 0.2175], ["N", 0.8333, 1.0, 0.2175], ["N", 0.6667, 0.1667, 0.2175], ["N", 0.8333, 0.5, 0.2175], ["N", 0.0, 0.8333, 0.2175], ["N", 1.0, 0.3333, 0.2175], ["H", 0.3333, 1.0, 0.2376], ["H", 0.1667, 0.1667, 0.2376], ["H", 0.3333, 0.5, 0.2376], ["H", 0.5, 0.8333, 0.2376], ["H", 0.6667, 0.6667, 0.2376], ["H", 0.6667, 0.1667, 0.2376], ["H", 0.8333, 0.5, 0.2376], ["H", 0.0, 0.8333, 0.2376], ["H", 1.0, 0.3333, 0.2376], ["Mg", 0.3405, 0.0095, 0.7199], ["O", 0.7822, 0.5554, 0.8133], ["Zn", 0.6659, 0.3837, 0.7915], ["O", 0.6712, 0.0093, 0.9232], ["O", 0.0519, 0.7719, 0.8222], ["Mg", 0.697, 0.1702, 0.9453], ["Zn", 0.645, 0.1579, 0.6057], ["O", 0.2938, 0.0478, 0.6813], ["O", 0.6424, 0.2468, 0.6756], ["Zn", 0.1428, 0.9392, 0.8456], ["Zn", 0.7189, 0.134, 0.6623], ["Zn", 0.9896, 0.5248, 0.7845], ["Zn", 0.3426, 0.5384, 0.944], ["O", 0.4947, 0.978, 0.5885], ["Mg", 0.5485, 0.8752, 0.7458], ["O", 0.7298, 0.1918, 0.8645], ["O", 0.7802, 0.692, 0.7395], ["O", 0.0129, 0.0057, 0.9627], ["Zn", 0.1812, 0.0622, 0.7689], ["O", 0.1873, 0.4648, 0.6376], ["Zn", 0.1602, 0.6678, 0.9446], ["O", 0.1735, 0.3525, 0.9607], ["O", 0.4923, 0.1397, 0.6276], ["O", 0.0512, 0.1611, 0.6344], ["O", 0.6659, 0.3361, 0.5902], ["O", 0.4398, 0.3563, 0.6451], ["Mg", 0.803, 0.2517, 0.8287], ["O", 0.774, 0.9632, 0.8662], ["Zn", 0.2807, 0.6091, 0.7617], ["Mg", 0.3422, 0.9925, 0.6059], ["Zn", 0.4134, 0.1263, 0.818], ["Zn", 0.1615, 0.1678, 0.605], ["O", 0.3441, 0.6984, 0.9632], ["Zn", 0.5914, 0.0253, 0.8006], ["Zn", 0.4321, 0.3307, 0.7423], ["O", 0.0134, 0.9782, 0.8588], ["Zn", 0.8479, 0.6938, 0.6532], ["O", 0.329, 0.4986, 0.815], ["O", 0.2088, 0.5741, 0.9164], ["Zn", 0.824, 0.9866, 0.943], ["Mg", 0.3245, 0.4918, 0.7086], ["Zn", 0.8205, 0.3298, 0.8882], ["Mg", 0.3678, 0.6435, 0.8885], ["O", 0.4925, 0.8358, 0.8754], ["O", 0.8513, 0.8485, 0.9219], ["Zn", 0.4594, 0.202, 0.662], ["O", 0.4977, 0.4921, 0.5905], ["O", 0.348, 0.184, 0.9612], ["Zn", 0.8611, 0.5574, 0.7395], ["O", 0.999, 0.9958, 0.588], ["Mg", 0.8399, 0.499, 0.9446], ["Zn", 0.9447, 0.5808, 0.8365], ["Zn", 0.2048, 0.8206, 0.7952], ["O", 0.4117, 0.882, 0.7224], ["Zn", 0.5358, 0.3685, 0.9485], ["O", 0.7385, 0.6664, 0.8744], ["O", 0.9606, 0.0096, 0.6889], ["O", 0.2746, 0.792, 0.636], ["O", 0.8539, 0.1166, 0.8127], ["Zn", 0.4909, 0.5299, 0.6602], ["O", 0.0066, 0.5109, 0.9652], ["O", 0.8485, 0.3388, 0.9243], ["O", 0.5375, 0.4335, 0.7754], ["Zn", 0.3414, 0.0057, 0.9559], ["O", 0.3194, 0.1551, 0.5904], ["O", 0.1971, 0.6442, 0.7913], ["Zn", 0.8606, 0.8754, 0.8846], ["Mg", 0.9082, 0.75, 0.796], ["Zn", 0.3081, 0.6507, 0.6518], ["O", 0.1639, 0.8353, 0.5896], ["Zn", 0.1627, 0.6671, 0.6062], ["Zn", 0.8432, 0.6124, 0.8964], ["O", 0.999, 0.497, 0.5922], ["O", 0.9893, 0.6882, 0.7665], ["O", 0.4954, 0.6704, 0.629], ["O", 0.6787, 0.0298, 0.7677], ["Zn", 0.5656, 0.5579, 0.8964], ["Mg", 0.8344, 0.4123, 0.6702], ["O", 0.9727, 0.4356, 0.8197], ["O", 0.4971, 0.5103, 0.7229], ["O", 0.9134, 0.5189, 0.8729], ["Zn", 0.9748, 0.8388, 0.744], ["Zn", 0.6568, 0.0205, 0.8854], ["O", 0.1518, 0.9846, 0.731], ["O", 0.6851, 0.6693, 0.6715], ["Mg", 0.9706, 0.9846, 0.6523], ["O", 0.8156, 0.3915, 0.7652], ["O", 0.8271, 0.6578, 0.9643], ["Zn", 0.0947, 0.5936, 0.8897], ["O", 0.3191, 0.6541, 0.5885], ["Zn", 0.8659, 0.0371, 0.7793], ["Zn", 0.7985, 0.2203, 0.7563], ["Zn", 0.1173, 0.2903, 0.7369], ["Zn", 0.6138, 0.8387, 0.8458], ["O", 0.0383, 0.8538, 0.644], ["O", 0.856, 0.1656, 0.964], ["O", 0.512, 0.0151, 0.9632], ["O", 0.6633, 0.8398, 0.5868], ["O", 0.6646, 0.496, 0.9208], ["O", 0.187, 0.2939, 0.6974], ["Zn", 0.3587, 0.8397, 0.8511], ["Zn", 0.4901, 0.3168, 0.6101], ["O", 0.4066, 0.6349, 0.6812], ["Zn", 0.8449, 0.0085, 0.7156], ["Mg", 0.1806, 0.5385, 0.8252], ["O", 0.824, 0.1655, 0.5933], ["Zn", 0.349, 0.3616, 0.7925], ["O", 0.6735, 0.8331, 0.965], ["Zn", 0.9966, 0.8335, 0.6056], ["O", 0.4829, 0.7008, 0.7659], ["Mg", 0.0911, 0.2979, 0.6634], ["Zn", 0.3692, 0.3956, 0.8458], ["Zn", 0.6436, 0.3114, 0.7115], ["O", 0.5996, 0.9435, 0.6628], ["Zn", 0.6509, 0.8114, 0.6539], ["Zn", 0.4958, 0.8412, 0.6941], ["O", 0.2447, 0.2586, 0.7606], ["Mg", 0.3301, 0.4977, 0.6083], ["O", 0.8273, 0.6669, 0.5904], ["Zn", 0.4776, 0.6864, 0.8044], ["O", 0.405, 0.4957, 0.8755], ["Zn", 0.6577, 0.6765, 0.6044], ["O", 0.8062, 0.8545, 0.6305], ["O", 0.4787, 0.2022, 0.7283], ["O", 0.5035, 0.6637, 0.9211], ["Zn", 0.8361, 0.999, 0.6042], ["O", 0.4831, 0.857, 0.819], ["Zn", 0.9829, 0.8156, 0.9434], ["Zn", 0.1717, 0.18, 0.9555], ["O", 0.9226, 0.1538, 0.7426], ["O", 0.9668, 0.9369, 0.7781], ["Zn", 0.5273, 0.84, 0.9421], ["Zn", 0.216, 0.8922, 0.6586], ["Zn", 0.9173, 0.0451, 0.8389], ["O", 0.3272, 0.9884, 0.8456], ["O", 0.1676, 0.8422, 0.9622], ["O", 0.6644, 0.7439, 0.8186], ["Zn", 0.6689, 0.682, 0.7087], ["O", 0.3528, 0.2603, 0.8232], ["O", 0.6594, 0.856, 0.7168], ["O", 0.9025, 0.2865, 0.6555], ["O", 0.8221, 0.4662, 0.7069], ["Zn", 0.4887, 0.8114, 0.604], ["Mg", 0.5894, 0.6068, 0.7567], ["Zn", 0.6733, 0.6761, 0.944], ["O", 0.8542, 0.5366, 0.6423], ["Zn", 0.0122, 0.3324, 0.6151], ["Zn", 0.7062, 0.6262, 0.8383], ["O", 0.2219, 0.6394, 0.8593], ["O", 0.9977, 0.6696, 0.9207], ["O", 0.4904, 0.5012, 0.9638], ["O", 0.194, 0.4879, 0.7346], ["Zn", 0.8292, 0.4974, 0.6063], ["O", 0.6208, 0.2088, 0.8098], ["Zn", 0.1574, 0.1014, 0.6999], ["O", 0.6735, 0.3276, 0.9638], ["O", 0.168, 0.3355, 0.5894], ["O", 0.3013, 0.0099, 0.7865], ["Zn", 0.9982, 0.3486, 0.9469]]}, "structure_after_r2scan": {"lattice_angstrom": [[9.567, 5.524, 0.0], [-9.567, 5.524, 0.0], [0.0, 0.0, 50.712]], "sites_fractional": [["Ga", 0.9985, 0.4963, 0.5548], ["Ga", 0.1639, 0.8305, 0.553], ["Ga", 0.9984, 0.997, 0.5519], ["Ga", 0.1646, 0.3311, 0.5534], ["Ga", 0.3291, 0.6613, 0.5524], ["Ga", 0.3294, 0.1633, 0.5537], ["Ga", 0.4972, 0.4954, 0.554], ["Ga", 0.6641, 0.8316, 0.5513], ["Ga", 0.4972, 0.9926, 0.5522], ["Ga", 0.6637, 0.3311, 0.5535], ["Ga", 0.8303, 0.664, 0.5534], ["Ga", 0.831, 0.1651, 0.5553], ["N", 0.1623, 0.6629, 0.5408], ["N", 0.3315, 0.9975, 0.5408], ["N", 0.1652, 0.1649, 0.5403], ["N", 0.332, 0.4962, 0.5404], ["N", 0.4956, 0.8276, 0.5395], ["N", 0.497, 0.3293, 0.5409], ["N", 0.6641, 0.6627, 0.5406], ["N", 0.8323, 0.0013, 0.5406], ["N", 0.6651, 0.1637, 0.5414], ["N", 0.8323, 0.4975, 0.5414], ["N", 0.9971, 0.8292, 0.5403], ["N", 0.9962, 0.3301, 0.5415], ["Ga", 0.1657, 0.6659, 0.5023], ["Ga", 0.3331, 0.0, 0.5022], ["Ga", 0.167, 0.1671, 0.5021], ["Ga", 0.3335, 0.4994, 0.5022], ["Ga", 0.4991, 0.8325, 0.5015], ["Ga", 0.4995, 0.3329, 0.5024], ["Ga", 0.6662, 0.6656, 0.5022], ["Ga", 0.8336, 0.0012, 0.5021], ["Ga", 0.6671, 0.1666, 0.5026], ["Ga", 0.8337, 0.4999, 0.5026], ["Ga", 0.9996, 0.8325, 0.502], ["Ga", 0.9993, 0.3329, 0.5027], ["N", 0.0, 0.5, 0.4894], ["N", 0.1667, 0.8333, 0.4894], ["N", 0.0, 0.0, 0.4894], ["N", 0.1667, 0.3333, 0.4894], ["N", 0.3333, 0.6667, 0.4894], ["N", 0.3333, 0.1667, 0.4894], ["N", 0.5, 0.5, 0.4894], ["N", 0.6667, 0.8333, 0.4894], ["N", 0.5, 0.0, 0.4894], ["N", 0.6667, 0.3333, 0.4894], ["N", 0.8333, 0.6667, 0.4894], ["N", 0.8333, 0.1667, 0.4894], ["Ga", 0.0, 0.5, 0.4508], ["Ga", 0.1667, 0.8333, 0.4508], ["Ga", 0.0, 0.0, 0.4508], ["Ga", 0.1667, 0.3333, 0.4508], ["Ga", 0.3333, 0.6667, 0.4508], ["Ga", 0.3333, 0.1667, 0.4508], ["Ga", 0.5, 0.5, 0.4508], ["Ga", 0.6667, 0.8333, 0.4508], ["Ga", 0.5, 0.0, 0.4508], ["Ga", 0.6667, 0.3333, 0.4508], ["Ga", 0.8333, 0.6667, 0.4508], ["Ga", 0.8333, 0.1667, 0.4508], ["N", 0.1667, 0.6667, 0.4382], ["N", 0.3333, 1.0, 0.4382], ["N", 0.1667, 0.1667, 0.4382], ["N", 0.3333, 0.5, 0.4382], ["N", 0.5, 0.8333, 0.4382], ["N", 0.5, 0.3333, 0.4382], ["N", 0.6667, 0.6667, 0.4382], ["N", 0.8333, 1.0, 0.4382], ["N", 0.6667, 0.1667, 0.4382], ["N", 0.8333, 0.5, 0.4382], ["N", 0.0, 0.8333, 0.4382], ["N", 1.0, 0.3333, 0.4382], ["Ga", 0.1667, 0.6667, 0.3996], ["Ga", 0.3333, 1.0, 0.3996], ["Ga", 0.1667, 0.1667, 0.3996], ["Ga", 0.3333, 0.5, 0.3996], ["Ga", 0.5, 0.8333, 0.3996], ["Ga", 0.5, 0.3333, 0.3996], ["Ga", 0.6667, 0.6667, 0.3996], ["Ga", 0.8333, 1.0, 0.3996], ["Ga", 0.6667, 0.1667, 0.3996], ["Ga", 0.8333, 0.5, 0.3996], ["Ga", 0.0, 0.8333, 0.3996], ["Ga", 1.0, 0.3333, 0.3996], ["N", 0.0, 0.5, 0.387], ["N", 0.1667, 0.8333, 0.387], ["N", 0.0, 0.0, 0.387], ["N", 0.1667, 0.3333, 0.387], ["N", 0.3333, 0.6667, 0.387], ["N", 0.3333, 0.1667, 0.387], ["N", 0.5, 0.5, 0.387], ["N", 0.6667, 0.8333, 0.387], ["N", 0.5, 0.0, 0.387], ["N", 0.6667, 0.3333, 0.387], ["N", 0.8333, 0.6667, 0.387], ["N", 0.8333, 0.1667, 0.387], ["Ga", 0.0, 0.5, 0.3484], ["Ga", 0.1667, 0.8333, 0.3484], ["Ga", 0.0, 0.0, 0.3484], ["Ga", 0.1667, 0.3333, 0.3484], ["Ga", 0.3333, 0.6667, 0.3484], ["Ga", 0.3333, 0.1667, 0.3484], ["Ga", 0.5, 0.5, 0.3484], ["Ga", 0.6667, 0.8333, 0.3484], ["Ga", 0.5, 0.0, 0.3484], ["Ga", 0.6667, 0.3333, 0.3484], ["Ga", 0.8333, 0.6667, 0.3484], ["Ga", 0.8333, 0.1667, 0.3484], ["N", 0.1667, 0.6667, 0.3358], ["N", 0.3333, 1.0, 0.3358], ["N", 0.1667, 0.1667, 0.3358], ["N", 0.3333, 0.5, 0.3358], ["N", 0.5, 0.8333, 0.3358], ["N", 0.5, 0.3333, 0.3358], ["N", 0.6667, 0.6667, 0.3358], ["N", 0.8333, 1.0, 0.3358], ["N", 0.6667, 0.1667, 0.3358], ["N", 0.8333, 0.5, 0.3358], ["N", 0.0, 0.8333, 0.3358], ["N", 1.0, 0.3333, 0.3358], ["H", 0.3333, 1.0, 0.3157], ["H", 0.1667, 0.1667, 0.3157], ["H", 0.3333, 0.5, 0.3157], ["H", 0.5, 0.8333, 0.3157], ["H", 0.6667, 0.6667, 0.3157], ["H", 0.6667, 0.1667, 0.3157], ["H", 0.8333, 0.5, 0.3157], ["H", 0.0, 0.8333, 0.3157], ["H", 1.0, 0.3333, 0.3157], ["Ga", 0.0017, 0.5035, 0.001], ["Ga", 0.1641, 0.8326, 0.9996], ["Ga", 0.9997, 0.9987, 0.9994], ["Ga", 0.1695, 0.3434, 0.9993], ["Ga", 0.3374, 0.6757, 0.9992], ["Ga", 0.3399, 0.1738, 0.0004], ["Ga", 0.5008, 0.5041, 0.0001], ["Ga", 0.6689, 0.8339, 0.0006], ["Ga", 0.5075, 0.0033, 1.0], ["Ga", 0.6713, 0.3338, 0.0002], ["Ga", 0.8312, 0.6649, 0.0001], ["Ga", 0.8397, 0.1669, 0.9999], ["N", 0.1696, 0.6713, 0.0128], ["N", 0.3352, 0.0028, 0.0115], ["N", 0.1698, 0.1723, 0.0111], ["N", 0.3344, 0.5063, 0.0123], ["N", 0.5036, 0.8373, 0.013], ["N", 0.5042, 0.337, 0.0126], ["N", 0.6669, 0.667, 0.0133], ["N", 0.837, 0.0005, 0.013], ["N", 0.6726, 0.1682, 0.0128], ["N", 0.8343, 0.5008, 0.0133], ["N", 0.0002, 0.8339, 0.0124], ["N", 0.003, 0.3362, 0.0128], ["Ga", 0.1674, 0.6675, 0.0511], ["Ga", 0.3336, 0.0001, 0.0507], ["Ga", 0.1668, 0.1676, 0.0506], ["Ga", 0.3334, 0.5011, 0.0509], ["Ga", 0.5004, 0.8337, 0.0511], ["Ga", 0.501, 0.3342, 0.0511], ["Ga", 0.6669, 0.6667, 0.0513], ["Ga", 0.8337, 1.0, 0.0512], ["Ga", 0.6677, 0.1668, 0.0511], ["Ga", 0.8333, 0.5002, 0.0513], ["Ga", 0.9998, 0.8332, 0.0509], ["Ga", 0.0004, 0.3336, 0.0511], ["N", 0.0, 0.5, 0.0638], ["N", 0.1667, 0.8333, 0.0638], ["N", 0.0, 0.0, 0.0638], ["N", 0.1667, 0.3333, 0.0638], ["N", 0.3333, 0.6667, 0.0638], ["N", 0.3333, 0.1667, 0.0638], ["N", 0.5, 0.5, 0.0638], ["N", 0.6667, 0.8333, 0.0638], ["N", 0.5, 0.0, 0.0638], ["N", 0.6667, 0.3333, 0.0638], ["N", 0.8333, 0.6667, 0.0638], ["N", 0.8333, 0.1667, 0.0638], ["Ga", 0.0, 0.5, 0.1024], ["Ga", 0.1667, 0.8333, 0.1024], ["Ga", 0.0, 0.0, 0.1024], ["Ga", 0.1667, 0.3333, 0.1024], ["Ga", 0.3333, 0.6667, 0.1024], ["Ga", 0.3333, 0.1667, 0.1024], ["Ga", 0.5, 0.5, 0.1024], ["Ga", 0.6667, 0.8333, 0.1024], ["Ga", 0.5, 0.0, 0.1024], ["Ga", 0.6667, 0.3333, 0.1024], ["Ga", 0.8333, 0.6667, 0.1024], ["Ga", 0.8333, 0.1667, 0.1024], ["N", 0.1667, 0.6667, 0.1151], ["N", 0.3333, 1.0, 0.1151], ["N", 0.1667, 0.1667, 0.1151], ["N", 0.3333, 0.5, 0.1151], ["N", 0.5, 0.8333, 0.1151], ["N", 0.5, 0.3333, 0.1151], ["N", 0.6667, 0.6667, 0.1151], ["N", 0.8333, 1.0, 0.1151], ["N", 0.6667, 0.1667, 0.1151], ["N", 0.8333, 0.5, 0.1151], ["N", 0.0, 0.8333, 0.1151], ["N", 1.0, 0.3333, 0.1151], ["Ga", 0.1667, 0.6667, 0.1536], ["Ga", 0.3333, 1.0, 0.1536], ["Ga", 0.1667, 0.1667, 0.1536], ["Ga", 0.3333, 0.5, 0.1536], ["Ga", 0.5, 0.8333, 0.1536], ["Ga", 0.5, 0.3333, 0.1536], ["Ga", 0.6667, 0.6667, 0.1536], ["Ga", 0.8333, 1.0, 0.1536], ["Ga", 0.6667, 0.1667, 0.1536], ["Ga", 0.8333, 0.5, 0.1536], ["Ga", 0.0, 0.8333, 0.1536], ["Ga", 1.0, 0.3333, 0.1536], ["N", 0.0, 0.5, 0.1663], ["N", 0.1667, 0.8333, 0.1663], ["N", 0.0, 0.0, 0.1663], ["N", 0.1667, 0.3333, 0.1663], ["N", 0.3333, 0.6667, 0.1663], ["N", 0.3333, 0.1667, 0.1663], ["N", 0.5, 0.5, 0.1663], ["N", 0.6667, 0.8333, 0.1663], ["N", 0.5, 0.0, 0.1663], ["N", 0.6667, 0.3333, 0.1663], ["N", 0.8333, 0.6667, 0.1663], ["N", 0.8333, 0.1667, 0.1663], ["Ga", 0.0, 0.5, 0.2049], ["Ga", 0.1667, 0.8333, 0.2049], ["Ga", 0.0, 0.0, 0.2049], ["Ga", 0.1667, 0.3333, 0.2049], ["Ga", 0.3333, 0.6667, 0.2049], ["Ga", 0.3333, 0.1667, 0.2049], ["Ga", 0.5, 0.5, 0.2049], ["Ga", 0.6667, 0.8333, 0.2049], ["Ga", 0.5, 0.0, 0.2049], ["Ga", 0.6667, 0.3333, 0.2049], ["Ga", 0.8333, 0.6667, 0.2049], ["Ga", 0.8333, 0.1667, 0.2049], ["N", 0.1667, 0.6667, 0.2175], ["N", 0.3333, 1.0, 0.2175], ["N", 0.1667, 0.1667, 0.2175], ["N", 0.3333, 0.5, 0.2175], ["N", 0.5, 0.8333, 0.2175], ["N", 0.5, 0.3333, 0.2175], ["N", 0.6667, 0.6667, 0.2175], ["N", 0.8333, 1.0, 0.2175], ["N", 0.6667, 0.1667, 0.2175], ["N", 0.8333, 0.5, 0.2175], ["N", 0.0, 0.8333, 0.2175], ["N", 1.0, 0.3333, 0.2175], ["H", 0.3333, 1.0, 0.2376], ["H", 0.1667, 0.1667, 0.2376], ["H", 0.3333, 0.5, 0.2376], ["H", 0.5, 0.8333, 0.2376], ["H", 0.6667, 0.6667, 0.2376], ["H", 0.6667, 0.1667, 0.2376], ["H", 0.8333, 0.5, 0.2376], ["H", 0.0, 0.8333, 0.2376], ["H", 1.0, 0.3333, 0.2376], ["Mg", 0.3374, 0.9996, 0.7199], ["O", 0.771, 0.543, 0.8135], ["Zn", 0.6548, 0.3698, 0.7919], ["O", 0.6686, 0.0058, 0.9232], ["O", 0.0409, 0.7593, 0.8228], ["Mg", 0.6969, 0.1681, 0.9449], ["Zn", 0.6453, 0.1541, 0.6062], ["O", 0.2903, 0.0403, 0.6816], ["O", 0.6395, 0.2373, 0.6765], ["Zn", 0.1333, 0.9263, 0.8454], ["Zn", 0.7129, 0.1243, 0.6621], ["Zn", 0.9786, 0.5088, 0.7852], ["Zn", 0.3383, 0.5338, 0.9439], ["O", 0.4931, 0.9743, 0.5887], ["Mg", 0.542, 0.8607, 0.7456], ["O", 0.7184, 0.1807, 0.8643], ["O", 0.7749, 0.6796, 0.7401], ["O", 0.0117, 0.0032, 0.9625], ["Zn", 0.1736, 0.0503, 0.7699], ["O", 0.1846, 0.4562, 0.6377], ["Zn", 0.1563, 0.6646, 0.9443], ["O", 0.1721, 0.3504, 0.9607], ["O", 0.4927, 0.1358, 0.6279], ["O", 0.0461, 0.1514, 0.6344], ["O", 0.6648, 0.3319, 0.5903], ["O", 0.4372, 0.3493, 0.6453], ["Mg", 0.7921, 0.2364, 0.8284], ["O", 0.7648, 0.9522, 0.866], ["Zn", 0.2731, 0.5947, 0.7621], ["Mg", 0.3419, 0.9913, 0.6063], ["Zn", 0.4026, 0.1126, 0.8196], ["Zn", 0.1603, 0.1637, 0.6054], ["O", 0.3416, 0.6964, 0.963], ["Zn", 0.5686, 0.0086, 0.7997], ["Zn", 0.4239, 0.3163, 0.7428], ["O", 0.01, 0.9732, 0.8597], ["Zn", 0.8477, 0.6858, 0.6542], ["O", 0.3197, 0.4863, 0.8157], ["O", 0.1968, 0.5589, 0.9172], ["Zn", 0.8214, 0.9839, 0.9425], ["Mg", 0.3178, 0.4791, 0.7092], ["Zn", 0.8111, 0.3194, 0.8878], ["Mg", 0.3574, 0.6321, 0.8885], ["O", 0.4825, 0.8255, 0.8759], ["O", 0.8465, 0.8435, 0.922], ["Zn", 0.4578, 0.1954, 0.6627], ["O", 0.4971, 0.4894, 0.5907], ["O", 0.3463, 0.1815, 0.9612], ["Zn", 0.8568, 0.5467, 0.7401], ["O", 0.998, 0.9914, 0.5881], ["Mg", 0.8372, 0.4961, 0.9442], ["Zn", 0.9323, 0.5678, 0.8366], ["Zn", 0.1859, 0.8008, 0.794], ["O", 0.4058, 0.8695, 0.7221], ["Zn", 0.5344, 0.3659, 0.9487], ["O", 0.7306, 0.6588, 0.8743], ["O", 0.9555, 0.9957, 0.6896], ["O", 0.2701, 0.7816, 0.6368], ["O", 0.8526, 0.1087, 0.8127], ["Zn", 0.487, 0.521, 0.661], ["O", 0.0033, 0.5079, 0.9652], ["O", 0.8458, 0.3363, 0.924], ["O", 0.5273, 0.42, 0.7758], ["Zn", 0.3406, 0.003, 0.9558], ["O", 0.319, 0.1524, 0.5905], ["O", 0.1862, 0.6274, 0.7914], ["Zn", 0.8538, 0.8679, 0.8844], ["Mg", 0.8974, 0.7375, 0.7963], ["Zn", 0.3047, 0.6415, 0.6524], ["O", 0.164, 0.8328, 0.5898], ["Zn", 0.1613, 0.6633, 0.6066], ["Zn", 0.8377, 0.6065, 0.896], ["O", 0.9987, 0.4945, 0.5921], ["O", 0.9849, 0.678, 0.7674], ["O", 0.4933, 0.6642, 0.6293], ["O", 0.6671, 0.0146, 0.7682], ["Zn", 0.5596, 0.5525, 0.8963], ["Mg", 0.8307, 0.4023, 0.6705], ["O", 0.9623, 0.4227, 0.8206], ["O", 0.4912, 0.4968, 0.7229], ["O", 0.9041, 0.5093, 0.8733], ["Zn", 0.9695, 0.8279, 0.7443], ["Zn", 0.6484, 0.0099, 0.8851], ["O", 0.1484, 0.9734, 0.7316], ["O", 0.6827, 0.6593, 0.6717], ["Mg", 0.9694, 0.9763, 0.653], ["O", 0.8064, 0.3788, 0.7654], ["O", 0.8256, 0.655, 0.9643], ["Zn", 0.0854, 0.5843, 0.89], ["O", 0.3188, 0.6515, 0.5887], ["Zn", 0.8556, 0.0224, 0.7797], ["Zn", 0.7856, 0.2052, 0.7572], ["Zn", 0.107, 0.2764, 0.7375], ["Zn", 0.6036, 0.8295, 0.8456], ["O", 0.0367, 0.8458, 0.6442], ["O", 0.8566, 0.165, 0.9637], ["O", 0.5118, 0.0143, 0.9632], ["O", 0.6629, 0.838, 0.5873], ["O", 0.6612, 0.4938, 0.9211], ["O", 0.1801, 0.282, 0.6975], ["Zn", 0.3474, 0.8278, 0.8512], ["Zn", 0.491, 0.3137, 0.6106], ["O", 0.4015, 0.6223, 0.6815], ["Zn", 0.8386, 0.9958, 0.7162], ["Mg", 0.1706, 0.5261, 0.8257], ["O", 0.8235, 0.1629, 0.5935], ["Zn", 0.339, 0.3494, 0.7929], ["O", 0.6711, 0.8294, 0.9648], ["Zn", 0.9948, 0.8286, 0.606], ["O", 0.4755, 0.6871, 0.7659], ["Mg", 0.087, 0.2889, 0.6636], ["Zn", 0.3612, 0.3859, 0.8462], ["Zn", 0.6426, 0.3055, 0.7124], ["O", 0.5945, 0.9332, 0.6624], ["Zn", 0.6496, 0.8025, 0.6548], ["Zn", 0.4919, 0.8309, 0.6939], ["O", 0.2365, 0.2455, 0.7608], ["Mg", 0.3287, 0.4937, 0.6086], ["O", 0.8258, 0.663, 0.5905], ["Zn", 0.4671, 0.6741, 0.8045], ["O", 0.3936, 0.4819, 0.8767], ["Zn", 0.6568, 0.674, 0.6052], ["O", 0.8047, 0.8494, 0.6308], ["O", 0.4767, 0.1917, 0.7288], ["O", 0.4973, 0.6582, 0.9211], ["Zn", 0.8376, 0.9974, 0.6053], ["O", 0.4693, 0.843, 0.8193], ["Zn", 0.9801, 0.8128, 0.9429], ["Zn", 0.1699, 0.1779, 0.9553], ["O", 0.9118, 0.1417, 0.7429], ["O", 0.9581, 0.9239, 0.7782], ["Zn", 0.5249, 0.8348, 0.9412], ["Zn", 0.2146, 0.8854, 0.659], ["Zn", 0.9111, 0.0361, 0.8392], ["O", 0.3199, 0.9808, 0.8484], ["O", 0.166, 0.84, 0.9619], ["O", 0.6547, 0.734, 0.8187], ["Zn", 0.6642, 0.6685, 0.709], ["O", 0.3452, 0.2496, 0.8238], ["O", 0.653, 0.8426, 0.7165], ["O", 0.8979, 0.2769, 0.6548], ["O", 0.8214, 0.4605, 0.7069], ["Zn", 0.4883, 0.8083, 0.605], ["Mg", 0.5825, 0.5931, 0.757], ["Zn", 0.6702, 0.6716, 0.9436], ["O", 0.8525, 0.5286, 0.6426], ["Zn", 0.0085, 0.327, 0.6158], ["Zn", 0.6935, 0.6137, 0.8383], ["O", 0.2125, 0.6263, 0.8601], ["O", 0.9938, 0.6653, 0.9205], ["O", 0.4872, 0.4978, 0.964], ["O", 0.1851, 0.474, 0.7349], ["Zn", 0.8284, 0.4934, 0.6064], ["O", 0.609, 0.1937, 0.8098], ["Zn", 0.1521, 0.0909, 0.7012], ["O", 0.6725, 0.3251, 0.9639], ["O", 0.1666, 0.3312, 0.5896], ["O", 0.2891, 0.9939, 0.7883], ["Zn", 0.0001, 0.3505, 0.9454]]}, "definitions": "The barrier for holes is the channel's valence edge less the insulator's, and that for electrons is the insulator's conduction edge less the channel's. By our own rule, the glass's valence edge passes over one filled level for every 20 anions, which in oxides usually puts it 0.2 to 0.7 eV under the highest, and with nitrogen can put it further. Its conduction edge passes over up to as many empty levels that are spread over fewer than ten atoms.", "run_times": ["r²SCAN and HSE06 on the channel's crystal (4 atoms): 11 s on 16 vCPUs (Intel Xeon).", "melt, quench and vibrations of the glass with PET-MAD, 6 runs (140 atoms): 1,102 to 3,442 s each on 4 vCPUs (AMD EPYC, Intel Xeon).", "r²SCAN relaxation of the glass in the DFT code, 6 runs (140 atoms): 348 to 850 s each on 16 vCPUs (Intel Xeon).", "levels of the glass in the DFT code, once with HSE06 and twice with dielectric-dependent PBE0, 6 runs (140 atoms): 818 to 3,682 s each on 16 vCPUs (Intel Xeon).", "melt and quench of the insulator on the channel with PET-MAD, 10 runs (327 atoms): 1,669 to 2,288 s each on 16 vCPUs (AMD EPYC).", "r²SCAN relaxation of the stack in the DFT code, 10 runs (417 atoms): 431 to 1,272 s each on 16 vCPUs (Intel Xeon)."]}